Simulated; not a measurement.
{"material": "amorphous As₃₁Te₅₀Se₁₉", "nominal_atomic_percent": {"As": 31.0, "Se": 19.0, "Te": 50.0}, "how_its_cells_were_made": "A learned potential (a NEP) cooled 6 melts of about 100 atoms (starting temperature 1200 K) at 0.7 K/ps, under 0.3 GPa, and another, PET-MAD, annealed them. VASP, in r²SCAN+rVV10 without spin, then relaxed each glass's atoms and volume at 0 K. The melts were cooled under a load, which was chosen to bring six trial glasses near their measured densities. So fast a quench leaves more disorder than a real glass has, and the composition may really crystallise or unmix.", "cells": 6, "density": {"method": "The volume that VASP's r²SCAN+rVV10 gave after the learned potential's quench.", "known_error": "It was about 4% under the measured density in 32 chalcogenide glasses and films.", "g_per_cm3": 5.21}, "thermal_conductivity": {"method": "Calculated by the harmonic theory of Allen and Feldman, in r²SCAN+rVV10 without spin, by our plane-wave PAW DFT code. That relaxed each cell's atoms again at its volume, to 0.003 eV/Å, and found its force constants by perturbation theory, at 300 eV and Γ. They were interpolated to 4×4×4 wavevectors, with the long-ranged forces of the Born charges. Those forces are left out in cell 1, and the levels there are smeared by 0.05 eV. A mode's diffusivity sums its couplings to the others by the heat flux, and we gave that sum's delta function a Gaussian's standard deviation of 0.29 to 0.31 meV, which is four spacings of the lower half of the modes. The modes have Bose–Einstein statistics, and the structure is frozen at every temperature. Anharmonicity, the long free paths of sound waves, any electrons' heat and a film's interfaces are left out.", "known_error": "It usually reads low, and it failed its check on changes. For about 35 chalcogenide glasses and films at room temperature, it gave a median of about 0.75 of the measured value, and 0.6 to 1.15 for eight in ten. Most bulk selenides read about 0.7, as did Ge₂Sb₂Te₅, the best-measured film, while one laboratory's films and two Te-rich glasses mostly read high. It followed the changes among bulk Ge–Ga–Se glasses, but among like tellurides it did worse than assuming none. Other temperatures are unchecked, and many such glasses soften or crystallise below 600 K.", "numerical_tests": "In tests on about ten chalcogenide cells, another k-point moved the value at 300 K by up to 4%, and the recommended 500 eV by about 1% at most. Leaving out the Born charges' forces lowered it by 2 to 6%. VASP's force constants, with our own sum, gave 7% more in one cell. Twice the atoms moved GeSe₂'s by −1 ± 3%.", "cautions": ["Some of these results are doubtful; see the notes after them."], "at_300_k_w_per_m_k": 0.133, "its_standard_error_over_the_cells": 0.004, "by_cell_at_300_k_w_per_m_k": {"1": 0.142, "2": 0.123, "3": 0.135, "4": 0.128, "5": 0.123, "6": 0.144}, "thermal_diffusivity_at_300_k_mm2_per_s": 0.108, "by_temperature_w_per_m_k": {"100 K": 0.125, "150 K": 0.129, "200 K": 0.131, "250 K": 0.132, "300 K": 0.133, "400 K": 0.133, "500 K": 0.133, "600 K": 0.133}, "notes_on_the_results": {"cautions": ["In cells 1 and 3, some interpolated modes away from Γ are imaginary, and are left out.", "Cell 1: Its response to a field was very uneven, or off by over 10% by the program's estimate, so it was run again without the field."]}}, "minimum_thermal_conductivity": {"method": "Cahill and Pohl's formula, for comparison, with the speeds of sound from Voigt's averages of VASP's r²SCAN+rVV10 elastic constants. For those a learned potential proposed how the ions follow a strain.", "known_error": "It reads high. For about 35 chalcogenides, the value at 300 K was a median 1.3 times the measured one, and 1.1 to 2.1 for eight in ten. Such cells' Young's moduli average about 14% under the measured ones, so the speeds are probably a little low.", "longitudinal_and_transverse_speeds_km_per_s": [2.2, 1.16], "at_300_k_w_per_m_k": 0.24, "at_high_temperature_w_per_m_k": 0.25}, "thermodynamics": {"method": "Our harmonic sums over the same r²SCAN+rVV10 modes of our DFT code, at constant volume.", "known_error": "They weren't checked against measurements. They leave out anharmonicity, expansion, the glass transition and the configurational entropy.", "heat_capacity_j_per_g_k": {"100 K": 0.19, "150 K": 0.216, "200 K": 0.227, "250 K": 0.233, "300 K": 0.236, "400 K": 0.24, "500 K": 0.241, "600 K": 0.242}, "vibrational_entropy_at_300_k_j_per_k_and_mole_of_atoms": 46.7, "zero_point_energy_mev_per_atom": 21.1}, "vibrations": {"method": "Our sums over the same harmonic r²SCAN+rVV10 modes and Allen–Feldman diffusivities of our DFT code, with the cells pooled. A participation ratio is 1 where all atoms share a mode's energy equally.", "known_error": "They weren't checked against measurements. In four cells of various glasses, VASP's wavenumbers agreed within about 5 cm⁻¹ (root mean square). So small a cell describes the lowest band poorly, and overstates a localised mode's participation ratio.", "columns": ["per cent of the modes", "their mean diffusivity in mm²/s", "per cent of the conductivity at 300 K", "their mean participation ratio at Γ", "per cent of the infrared intensity at Γ, by the Born charges of cells 2, 3, 4, 5 and 6"], "by_wavenumber_per_cm": {"0 to 20": [3.7, 0.411, 14.4, 0.38, 0.8], "20 to 40": [11.9, 0.25, 28.6, 0.46, 3.7], "40 to 60": [14.4, 0.183, 25.1, 0.46, 6.5], "60 to 80": [13.7, 0.122, 16.0, 0.42, 9.5], "80 to 100": [10.4, 0.078, 7.7, 0.34, 10.9], "100 to 120": [6.6, 0.046, 2.8, 0.21, 10.0], "120 to 140": [4.2, 0.027, 1.0, 0.11, 7.9], "140 to 160": [4.4, 0.018, 0.7, 0.09, 7.8], "160 to 180": [6.8, 0.02, 1.2, 0.1, 8.6], "180 to 200": [6.7, 0.016, 1.0, 0.1, 8.4], "200 to 220": [6.4, 0.013, 0.8, 0.09, 9.5], "220 to 240": [5.3, 0.008, 0.4, 0.08, 9.0], "240 to 260": [4.1, 0.006, 0.2, 0.07, 4.9], "260 to 280": [1.4, 0.005, 0.1, 0.05, 2.5], "280 to 300": [0.1, 0.0, 0.0, 0.02, 0.0]}}, "dielectric_response": {"method": "Perturbation theory in r²SCAN+rVV10 by our DFT code, on one shifted k-point, with the ions' part from the harmonic modes at Γ. One soft mode can dominate that part in a cell, so these are medians over cells 2, 3, 4, 5 and 6.", "known_error": "These weren't checked against measurements, and defect levels in a quenched cell's gap can inflate them. In 99 chalcogenide cells the electronic constant was a median 6% above that of a method in VASP, and the static one 9%. In cells 2, 3, 4, 5 and 6, the program warned that the k-points may be too few for this response.", "electronic_dielectric_constant": 15.0, "static_dielectric_constant": 27.1, "mean_born_charges_e": {"As": 1.31, "Se": -1.44, "Te": -0.24}}, "run_times": ["r²SCAN+rVV10 relaxation, perturbation theory with a field and Allen–Feldman sums in our DFT code, 6 runs (98 to 102 atoms): 1,219 to 3,741 s each on 16 vCPUs (AMD EPYC).", "r²SCAN+rVV10 relaxation, perturbation theory and Allen–Feldman sums in our DFT code (98 atoms): 597 s on 16 vCPUs (AMD EPYC)."]}